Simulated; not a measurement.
{"formula": "ScRuSb", "space_group": "P-62m", "property": "relaxed structure and formation energy", "method": {"name": "r²SCAN", "program": "dft", "known_error": "On compounds other than oxides and halides in our tests, it missed measured formation enthalpies by 0.06 eV per atom and volumes by 1.6% on average. Its competing phases and elements may have used any of our builds. Put on one zero, their energies agreed within 0.13 meV per atom in nine of ten, but about one magnetic run in fifty ended in another state."}, "notes": ["A learned potential took the relaxation's first steps, and DFT finished it. No distortion of lower symmetry was looked for, except any that an order of spins or orbitals brings, so the crystal may be unstable against one.", "The values with spin–orbit coupling rest on a further run, with no atom moved. All the others leave it out.", "The hull is built from a list of measured and predicted phases of these elements, in the same method. Most of those were relaxed by a learned potential and then loosely by DFT, which in a few left the potential's cell as it was.", "In our tests the cohesive energies of 22 transition metals missed by 0.4 eV per atom on average, and a compound carries its elements' errors in proportion.", "The states at the Fermi level are averaged over about 0.1 eV.", "A label such as Sb1 counts that element's sites, in the structure's order.", "The formation energy is relative to hcp Sc (ferromagnetic in r²SCAN, unlike the real metal; the moments lower that metal by about 40 meV per Sc atom), hcp Ru and rhombohedral Sb.", "Our list of phases has no other structure of this formula, so none was compared."], "values": {"formation_energy_eV_per_atom": -0.744, "energy_above_hull_meV_per_atom": 68, "cohesive_energy_eV_per_atom": 5.03, "band_gap_eV": 0.0, "states_at_fermi_level_per_eV_per_atom": 0.36, "unenhanced_sommerfeld_coefficient_mJ_per_K2_per_mol_of_atoms": 0.85, "density_g_per_cm3": 7.88, "volume_Å3_per_atom": 18.81, "magnetic_order": "none", "formation_energy_with_spin_orbit_eV_per_atom": -0.741, "band_gap_with_spin_orbit_eV": 0.0, "states_at_fermi_level_with_spin_orbit_per_eV_per_atom": 0.36, "dimensions_of_bonding": 3, "is_polar": false, "nearest_neighbours_Å": {"Ru–Sb": 2.63, "Sc–Sb": 2.9}, "neighbours": {"Sc": "5 Sb at 2.90 Å, 6 Ru (2 at 3.11 and 4 at 3.23 Å) and 4 Sc at 3.63 Å", "Ru": "4 Sb (2 at 2.63 and 2 at 2.70 Å), 2 Ru at 2.94 Å and 6 Sc (2 at 3.11 and 4 at 3.23 Å)", "Sb1": "6 Ru at 2.63 Å and 3 Sc at 2.90 Å", "Sb2": "3 Ru at 2.70 Å and 6 Sc at 2.90 Å"}, "lowest_mixture_of_other_formulas": [{"formula": "ScRu2Sb", "space_group": "Fm-3m", "share_of_atoms": 0.667, "formation_energy_eV_per_atom": -0.658, "structure_is_from": "the Materials Project"}, {"formula": "ScSb", "space_group": "Fm-3m", "share_of_atoms": 0.333, "formation_energy_eV_per_atom": -1.121, "structure_is_from": "the Materials Project"}], "energy_above_that_mixture_meV_per_atom": 68}, "structure": {"cell": {"a": 6.975, "c": 4.018}, "sites": [["Sc", "3f", 0.416, 0, 0], ["Ru", "3g", 0.7569, 0, 0.5], ["Sb", "1a", 0, 0, 0], ["Sb", "2d", "1/3", "2/3", 0.5]], "relaxed_in": "r²SCAN", "before_relaxation": {"source": "a calculated one from the Alexandria database", "space_group": "P-62m", "cell": {"a": 7.01, "c": 4.03}, "sites": [["Sc", "3f", 0.4197, 0, 0], ["Ru", "3g", 0.7567, 0, 0.5], ["Sb", "1a", 0, 0, 0], ["Sb", "2d", "1/3", "2/3", 0.5]]}}, "notes_on_the_results": {"notes": ["The relaxed crystal is itself among the listed phases, one built by analogy with a form of ScRuP.", "No lower state came from starting with parallel spins."]}, "run_times": {"relaxation_and_ground_state": ["The learned potential PET-MAD, first guess at the structure, which DFT may not use (9 atoms): 12 s on 4 vCPUs (AMD EPYC).", "r²SCAN single point, 5 runs (9 atoms): from 8 s (225 k-points, light settings) to 20 s (96 k-points, spin-polarised) on 4 vCPUs (AMD EPYC), summing to 72 s.", "r²SCAN relaxation (9 atoms, 243 k-points, 5 steps): 20 s on 4 vCPUs (AMD EPYC).", "r²SCAN relaxation (9 atoms, 588 k-points, 4 steps): 10 s on 16 vCPUs (AMD EPYC).", "r²SCAN single point with band energies (9 atoms, 360 k-points, bands at 134 k-points): 9 s on 16 vCPUs (AMD EPYC).", "r²SCAN single point with density of states (9 atoms, 175 k-points, 1,400-point k-mesh for the density of states): 20 s on 4 vCPUs (AMD EPYC).", "r²SCAN+SOC single point with density of states (9 atoms, 175 k-points, 1,400-point k-mesh for the density of states): 22 s on 16 vCPUs (AMD EPYC).", "Together these used 19 vCPU-minutes."]}}